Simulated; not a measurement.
{"material": "amorphous Zr₀.₇La₀.₃O₁.₁₃N₀.₄₈ on monolayer MoS₂", "family": "amorphous insulators on monolayer channels", "design": {"channel": "MoS2", "host": "Zr", "guest": "La", "share": 0.3, "nitrogen": 0.3}, "what": "one periodic stack of amorphous Zr₀.₇La₀.₃O₁.₁₃N₀.₄₈ and monolayer MoS₂, with two interfaces", "formula": "La12Mo12Zr28H8N20O48S24", "method": "A stack is periodic, with one perfect trigonal prismatic sheet of 12 formula units between the two faces of a film of the insulator. The film was melted and quenched alone by the learned potential PET-MAD, with every mass set to 25 u, and four hydrogens on each face, which extra anions balance (two H₂O in an oxide). Restraints kept it within 21 Å, the anions apart, and each hydrogen on an anion near its face. That potential, with D3's dispersion, laid the sheet on the film and set the stack's height. Then r²SCAN+rVV10 relaxed its atoms for up to about eight steps at Γ, and r²SCAN at one other k-point lined up the sheet and the film's middle by the potentials at their atoms. The insulator's edges are medians over 6 cells of the glass alone, which PET-MAD quenched and r²SCAN relaxed. They are from PBE0 with 1/ε∞ of exact exchange, in one snapshot of PET-MAD's zero-point and 300 K vibrations. The sheet is cut from the 2H crystal, as r²SCAN+rVV10 relaxes that. Its edges are the free sheet's in HSE06, each moved as spin–orbit coupling moves r²SCAN's. The code is our DFT code, but for the crystal, the spin–orbit shifts and the glass's ε∞, which are VASP's.", "check_against_measurements": {"summary": "This method failed its check, against 20 barriers for holes by photoemission on MoS₂ and WS₂ of one or more layers. A change of insulator was 1.31 eV off (root mean square), where 0.5 was allowed and predicting no change gives 1.28. The values were 1.0 eV off, and the worst, one each of TiO₂ and ZnO, 2.5 eV. Three changes of channel on silica were 0.95 eV off, against 0.57. Six conduction edges by internal photoemission were from 0.4 eV too low to 1.4 eV too high. These figures are from before hydrogen was tethered to the anions in the melt. The channel's gap, which the barrier for electrons subtracts, is unchecked, as are the density, the permittivity and the bonds.", "properties": {}}, "caveats": ["The barriers rest on the dipoles of the film's faces, which the potential and the assumed amount of hydrogen set, and the standard errors leave that out. The potential feels no long-range field, and nothing keeps a film unpolarised. So a stack's barriers are for the film's middle, between faces whose own can differ by 2 eV. An insulator that is grown on a sheet may meet it quite differently, and its screening of the sheet's gap isn't included.", "A stack has a gap if r²SCAN gives it over 0.3 eV at its one k-point. The others are averaged in, and the mean is unsound if they are the majority.", "By our own rule, a cell is partly crystallised if its cations' strongest Bragg peak is over half a perfect crystal's. Glassy ones have 0.15 to 0.4 of it, and some lie between.", "The hybrid's gaps of these glasses can miss those of real films by about 2 eV either way. Silica's is 9.9 eV against a measured 8.9 (Afanas'ev and Stesmans, 2000).", "The quick quench leaves defects in some films, such as molecules of water, or silicon with under four anions."], "against_photoemission": "This very pair wasn't compared. In the check's ZrO₂ on monolayer MoS₂, the barrier for holes is 1.51 eV below one group's measured value. In the check's ZrO₂ on multilayer MoS₂, the barrier for holes is 0.23 eV above one group's measured value. Those two groups' measurements conflict by about 1.7 eV, once the calculated change with thickness is allowed for. Nitrogen moves the valence edge, and this design may miss by another amount.", "this_stack": {"electron_barrier_ev": 2.692, "hole_barrier_ev": -0.898, "r2scan_gap_at_one_k_point_ev": 0.751}, "mean_of_all_stacks": {"electron_barrier_ev": 2.581, "hole_barrier_ev": -0.789, "percent_with_a_gap": 93.75}, "partly_crystallised": false, "strongest_bragg_peak_of_the_cations": 0.239, "closest_pair_across_without_hydrogen": {"atoms": "S–O", "angstrom": 2.85}, "hydrogens_on_no_anion": 0, "oxygens_with_two_or_more_hydrogens": 0, "quench_ps": 15.3, "structure_from_learned_potential": {"lattice_angstrom": [[11.0, 0.0, 0.0], [-5.5, 9.526, 0.0], [0.0, 0.0, 24.477]], "sites_fractional": [["Mo", 0.1593, 0.6401, 0.0524], ["S", 0.823, 0.3055, 0.9879], ["S", 0.8251, 0.3047, 0.1143], ["Mo", 0.3243, 0.9724, 0.0516], ["S", 0.9946, 0.6378, 0.9891], ["S", 0.9894, 0.6419, 0.1134], ["Mo", 0.1573, 0.1382, 0.0503], ["S", 0.8219, 0.8056, 0.9874], ["S", 0.8248, 0.8077, 0.1143], ["Mo", 0.3239, 0.4727, 0.0521], ["S", 0.9901, 0.1389, 0.9864], ["S", 0.9873, 0.1347, 0.1126], ["Mo", 0.4905, 0.8059, 0.0515], ["S", 0.1586, 0.474, 0.9883], ["S", 0.1549, 0.4714, 0.1156], ["Mo", 0.4898, 0.3051, 0.0521], ["S", 0.159, 0.9724, 0.9869], ["S", 0.1568, 0.9722, 0.1143], ["Mo", 0.6571, 0.6396, 0.0518], ["S", 0.3246, 0.3074, 0.9878], ["S", 0.3223, 0.3046, 0.1151], ["Mo", 0.8215, 0.9709, 0.0499], ["S", 0.4902, 0.6389, 0.9882], ["S", 0.4913, 0.6403, 0.1154], ["Mo", 0.6563, 0.1381, 0.0514], ["S", 0.3241, 0.8058, 0.9882], ["S", 0.3253, 0.8075, 0.1157], ["Mo", 0.8238, 0.472, 0.0517], ["S", 0.4905, 0.1397, 0.9883], ["S", 0.4908, 0.1391, 0.1157], ["Mo", 0.9908, 0.8072, 0.0502], ["S", 0.656, 0.4711, 0.9894], ["S", 0.6576, 0.4732, 0.1155], ["Mo", 0.9907, 0.3053, 0.0507], ["S", 0.655, 0.9723, 0.987], ["S", 0.658, 0.9722, 0.1145], ["O", 0.0761, 0.2543, 0.2212], ["La", 0.2962, 0.3177, 0.8014], ["N", 0.4346, 0.9613, 0.4779], ["O", 0.2352, 0.9802, 0.7039], ["O", 0.8065, 0.367, 0.2318], ["N", 0.9748, 0.0483, 0.6992], ["O", 0.7977, 0.943, 0.816], ["O", 0.4512, 0.2398, 0.7641], ["Zr", 0.8249, 0.5083, 0.3914], ["O", 0.8866, 0.7677, 0.7607], ["La", 0.651, 0.8085, 0.6003], ["Zr", 0.4851, 0.8188, 0.4275], ["Zr", 0.0441, 0.2555, 0.5552], ["O", 0.1665, 0.4112, 0.4143], ["O", 0.2804, 0.8607, 0.2793], ["La", 0.5219, 0.1596, 0.4067], ["Zr", 0.9807, 0.9819, 0.7756], ["N", 0.782, 0.8935, 0.2921], ["O", 0.5659, 0.9846, 0.3634], ["N", 0.8302, 0.2331, 0.7365], ["N", 0.1233, 0.4772, 0.3072], ["N", 0.0731, 0.3602, 0.6329], ["N", 0.724, 0.203, 0.4545], ["O", 0.0465, 0.6357, 0.6795], ["Zr", 0.2829, 0.0348, 0.2914], ["O", 0.2535, 0.2986, 0.5503], ["N", 0.6744, 0.8958, 0.4948], ["O", 0.9605, 0.4611, 0.4307], ["O", 0.5263, 0.1183, 0.6923], ["O", 0.6063, 0.2394, 0.5504], ["La", 0.032, 0.9335, 0.6318], ["Zr", 0.862, 0.6066, 0.705], ["O", 0.0295, 0.1972, 0.796], ["O", 0.8819, 0.3225, 0.858], ["O", 0.0502, 0.1463, 0.3501], ["O", 0.1232, 0.735, 0.4699], ["Zr", 0.4157, 0.2306, 0.5515], ["O", 0.8996, 0.793, 0.5372], ["Zr", 0.1745, 0.5702, 0.4599], ["O", 0.7437, 0.3212, 0.3514], ["O", 0.3853, 0.4122, 0.3795], ["Zr", 0.3132, 0.534, 0.3502], ["O", 0.873, 0.2059, 0.2889], ["O", 0.4447, 0.695, 0.6439], ["O", 0.4269, 0.6646, 0.2752], ["La", 0.3742, 0.8736, 0.6547], ["N", 0.5715, 0.7339, 0.3754], ["O", 0.4824, 0.1853, 0.2965], ["O", 0.135, 0.6366, 0.829], ["La", 0.3451, 0.9951, 0.7924], ["Zr", 0.0277, 0.2565, 0.7112], ["O", 0.1257, 0.0385, 0.2549], ["O", 0.7616, 0.5072, 0.4745], ["O", 0.3642, 0.816, 0.749], ["La", 0.5403, 0.5359, 0.455], ["O", 0.1762, 0.0539, 0.811], ["O", 0.996, 0.1571, 0.4728], ["O", 0.1904, 0.4521, 0.7439], ["O", 0.2413, 0.0193, 0.3722], ["Zr", 0.678, 0.211, 0.2766], ["La", 0.9171, 0.2475, 0.389], ["N", 0.0623, 0.6134, 0.2291], ["O", 0.6779, 0.5556, 0.3737], ["Zr", 0.0021, 0.3916, 0.2409], ["Zr", 0.7681, 0.7643, 0.3565], ["Zr", 0.0657, 0.5429, 0.6057], ["O", 0.2672, 0.2805, 0.7023], ["Zr", 0.7775, 0.6044, 0.5686], ["O", 0.4321, 0.5952, 0.8113], ["O", 0.7126, 0.4041, 0.6872], ["N", 0.9824, 0.6903, 0.3553], ["N", 0.2864, 0.6981, 0.3815], ["O", 0.5891, 0.9832, 0.6017], ["O", 0.6037, 0.0178, 0.2477], ["La", 0.211, 0.2146, 0.427], ["O", 0.6102, 0.1196, 0.812], ["Zr", 0.2836, 0.6284, 0.7829], ["O", 0.2203, 0.74, 0.5793], ["Zr", 0.8823, 0.947, 0.4938], ["Zr", 0.2565, 0.8975, 0.5236], ["Zr", 0.9733, 0.0783, 0.2789], ["N", 0.8662, 0.4801, 0.5847], ["N", 0.9054, 0.8696, 0.418], ["La", 0.7299, 0.2353, 0.6351], ["N", 0.3049, 0.0419, 0.5908], ["Zr", 0.8429, 0.3773, 0.5061], ["N", 0.8595, 0.6529, 0.8855], ["Zr", 0.8139, 0.1449, 0.8128], ["La", 0.686, 0.663, 0.8217], ["N", 0.0673, 0.4496, 0.5268], ["Zr", 0.1447, 0.6786, 0.3156], ["Zr", 0.6662, 0.2898, 0.7592], ["O", 0.1674, 0.9978, 0.4817], ["O", 0.4664, 0.3327, 0.6234], ["O", 0.3844, 0.6401, 0.4763], ["O", 0.8317, 0.2071, 0.5545], ["Zr", 0.6347, 0.0587, 0.5178], ["Zr", 0.5836, 0.8719, 0.3002], ["O", 0.4378, 0.2829, 0.4682], ["O", 0.9441, 0.0387, 0.5738], ["N", 0.5152, 0.4252, 0.862], ["La", 0.3448, 0.4565, 0.6304], ["Zr", 0.3761, 0.1785, 0.6819], ["O", 0.5829, 0.5791, 0.5548], ["N", 0.7889, 0.4924, 0.7882], ["N", 0.8094, 0.7034, 0.6433], ["Zr", 0.0817, 0.8535, 0.4161], ["Zr", 0.93, 0.5184, 0.8456], ["H", 0.1432, 0.6809, 0.2047], ["H", 0.3909, 0.6433, 0.2384], ["H", 0.1452, 0.2566, 0.1963], ["H", 0.9784, 0.6218, 0.2172], ["H", 0.5519, 0.3606, 0.874], ["H", 0.796, 0.6048, 0.9184], ["H", 0.4823, 0.4487, 0.8976], ["H", 0.938, 0.7446, 0.9011]]}, "structure_after_r2scan": {"lattice_angstrom": [[11.0, 0.0, 0.0], [-5.5, 9.526, 0.0], [0.0, 0.0, 24.477]], "sites_fractional": [["Mo", 0.0619, 0.5486, 0.0544], ["S", 0.7282, 0.2115, 0.9913], ["S", 0.7256, 0.2103, 0.1192], ["Mo", 0.2288, 0.8806, 0.0548], ["S", 0.893, 0.5429, 0.9913], ["S", 0.8944, 0.5468, 0.1182], ["Mo", 0.0615, 0.0468, 0.0556], ["S", 0.7257, 0.7125, 0.992], ["S", 0.7289, 0.7134, 0.1193], ["Mo", 0.2285, 0.3806, 0.0557], ["S", 0.8953, 0.0473, 0.9916], ["S", 0.8948, 0.0465, 0.1199], ["Mo", 0.3963, 0.7135, 0.0545], ["S", 0.0614, 0.3797, 0.9917], ["S", 0.0607, 0.3851, 0.1184], ["Mo", 0.3958, 0.2132, 0.0555], ["S", 0.062, 0.8814, 0.9916], ["S", 0.0612, 0.8786, 0.1189], ["Mo", 0.5614, 0.5457, 0.0559], ["S", 0.2287, 0.214, 0.9918], ["S", 0.2298, 0.2132, 0.1187], ["Mo", 0.7284, 0.8804, 0.0555], ["S", 0.395, 0.5452, 0.9916], ["S", 0.3956, 0.5475, 0.1194], ["Mo", 0.5614, 0.0452, 0.0551], ["S", 0.2297, 0.7147, 0.9904], ["S", 0.2303, 0.7145, 0.1178], ["Mo", 0.7278, 0.3778, 0.0555], ["S", 0.3958, 0.0473, 0.9911], ["S", 0.395, 0.0458, 0.1193], ["Mo", 0.8943, 0.7126, 0.0546], ["S", 0.562, 0.3791, 0.9921], ["S", 0.5625, 0.3792, 0.1198], ["Mo", 0.894, 0.2128, 0.0557], ["S", 0.5629, 0.8801, 0.9909], ["S", 0.5615, 0.8792, 0.1194], ["O", 0.0885, 0.2642, 0.2173], ["La", 0.3346, 0.3555, 0.7992], ["N", 0.4641, 0.991, 0.4749], ["O", 0.2666, 0.0146, 0.7033], ["O", 0.8258, 0.3709, 0.2257], ["N", 0.0184, 0.0848, 0.6986], ["O", 0.8349, 0.9769, 0.8149], ["O", 0.4882, 0.2777, 0.7631], ["Zr", 0.8507, 0.53, 0.3897], ["O", 0.9307, 0.8067, 0.7597], ["La", 0.6817, 0.8394, 0.5982], ["Zr", 0.5179, 0.8478, 0.4256], ["Zr", 0.0735, 0.2815, 0.554], ["O", 0.1943, 0.4387, 0.4119], ["O", 0.2952, 0.8762, 0.2731], ["La", 0.5494, 0.1876, 0.4042], ["Zr", 0.0226, 0.0202, 0.7753], ["N", 0.8103, 0.9133, 0.2907], ["O", 0.6022, 0.0147, 0.3589], ["N", 0.8645, 0.2648, 0.7356], ["N", 0.1592, 0.5042, 0.3036], ["N", 0.1021, 0.3888, 0.6313], ["N", 0.7505, 0.2328, 0.4532], ["O", 0.0886, 0.6766, 0.677], ["Zr", 0.3068, 0.054, 0.2897], ["O", 0.283, 0.3264, 0.5487], ["N", 0.7027, 0.9256, 0.4933], ["O", 0.9893, 0.4882, 0.4294], ["O", 0.5584, 0.1516, 0.6931], ["O", 0.6416, 0.2742, 0.55], ["La", 0.0629, 0.9607, 0.6313], ["Zr", 0.9032, 0.6407, 0.7052], ["O", 0.0653, 0.233, 0.7953], ["O", 0.9118, 0.3563, 0.86], ["O", 0.0774, 0.1673, 0.3504], ["O", 0.1519, 0.7617, 0.4682], ["Zr", 0.4486, 0.2611, 0.5508], ["O", 0.9038, 0.8092, 0.539], ["Zr", 0.2034, 0.5966, 0.4588], ["O", 0.772, 0.3454, 0.3482], ["O", 0.4154, 0.4388, 0.3801], ["Zr", 0.3482, 0.5634, 0.3499], ["O", 0.8996, 0.2256, 0.2891], ["O", 0.4743, 0.7268, 0.6427], ["O", 0.454, 0.6877, 0.2723], ["La", 0.4013, 0.9032, 0.6534], ["N", 0.5955, 0.7549, 0.3719], ["O", 0.5075, 0.2005, 0.2928], ["O", 0.1655, 0.6655, 0.8296], ["La", 0.3868, 0.0331, 0.792], ["Zr", 0.0644, 0.2911, 0.7098], ["O", 0.1569, 0.0686, 0.2517], ["O", 0.7857, 0.5298, 0.4721], ["O", 0.3943, 0.8493, 0.7485], ["La", 0.573, 0.5631, 0.4551], ["O", 0.2167, 0.0948, 0.8123], ["O", 0.0232, 0.1825, 0.4715], ["O", 0.2243, 0.487, 0.7421], ["O", 0.2686, 0.0416, 0.3706], ["Zr", 0.7021, 0.2238, 0.2753], ["La", 0.9415, 0.2687, 0.3899], ["N", 0.0582, 0.6238, 0.23], ["O", 0.7023, 0.5748, 0.3715], ["Zr", 0.027, 0.4094, 0.2418], ["Zr", 0.7945, 0.7824, 0.3549], ["Zr", 0.0982, 0.5739, 0.6033], ["O", 0.306, 0.3192, 0.7018], ["Zr", 0.7938, 0.6226, 0.5743], ["O", 0.4656, 0.6315, 0.8096], ["O", 0.7529, 0.4383, 0.686], ["N", 0.0073, 0.7144, 0.3535], ["N", 0.3157, 0.7277, 0.3793], ["O", 0.6189, 0.0145, 0.6], ["O", 0.6305, 0.0345, 0.2426], ["La", 0.2401, 0.2424, 0.4272], ["O", 0.6462, 0.1547, 0.8116], ["Zr", 0.3145, 0.662, 0.7818], ["O", 0.2519, 0.7716, 0.5762], ["Zr", 0.9094, 0.9702, 0.4923], ["Zr", 0.2859, 0.9274, 0.5214], ["Zr", 0.9997, 0.0984, 0.2797], ["N", 0.8988, 0.5113, 0.5836], ["N", 0.9261, 0.887, 0.4174], ["La", 0.7645, 0.2619, 0.6341], ["N", 0.3345, 0.0713, 0.5894], ["Zr", 0.8711, 0.4072, 0.5053], ["N", 0.9025, 0.7035, 0.8809], ["Zr", 0.8498, 0.1799, 0.8116], ["La", 0.7215, 0.7047, 0.8152], ["N", 0.0979, 0.4781, 0.5257], ["Zr", 0.1705, 0.7009, 0.3155], ["Zr", 0.701, 0.3233, 0.757], ["O", 0.1814, 0.0168, 0.4814], ["O", 0.5009, 0.3639, 0.6226], ["O", 0.4152, 0.667, 0.4718], ["O", 0.8619, 0.2356, 0.552], ["Zr", 0.6618, 0.0872, 0.5164], ["Zr", 0.6127, 0.8928, 0.2977], ["O", 0.4666, 0.3069, 0.4675], ["O", 0.9735, 0.0653, 0.5728], ["N", 0.5576, 0.469, 0.8621], ["La", 0.3784, 0.4902, 0.6276], ["Zr", 0.4081, 0.2113, 0.681], ["O", 0.6004, 0.6011, 0.5567], ["N", 0.8255, 0.5275, 0.7863], ["N", 0.8342, 0.7296, 0.6464], ["Zr", 0.1066, 0.8766, 0.4147], ["Zr", 0.9604, 0.5517, 0.8451], ["H", 0.126, 0.7125, 0.2095], ["H", 0.3975, 0.6762, 0.2405], ["H", 0.1719, 0.2704, 0.2018], ["H", 0.9601, 0.6072, 0.2229], ["H", 0.5992, 0.4096, 0.8751], ["H", 0.868, 0.6846, 0.9204], ["H", 0.5288, 0.4984, 0.8971], ["H", 0.9882, 0.8024, 0.882]]}, "definitions": "The barrier for holes is the channel's valence edge less the insulator's, and that for electrons is the insulator's conduction edge less the channel's. By our own rule, the glass's valence edge passes over one filled level for every 20 anions, which in oxides usually puts it 0.2 to 0.7 eV under the highest, and with nitrogen can put it further. Its conduction edge passes over up to as many empty levels that are spread over fewer than ten atoms.", "run_times": ["r²SCAN and HSE06 on the channel in our DFT code, 2 runs (3 to 12 atoms): 8 to 30 s each on 16 vCPUs (AMD EPYC, Intel Xeon).", "melt, quench and vibrations of the glass with PET-MAD, 6 runs (97 atoms): 1,765 to 2,330 s each on 4 vCPUs (AMD EPYC).", "r²SCAN relaxation of the glass in our DFT code, 6 runs (97 atoms): 179 to 598 s each on 16 vCPUs (AMD EPYC).", "levels of the glass in our DFT code, once with HSE06 and twice with dielectric-dependent PBE0, 6 runs (97 atoms): 242 to 508 s each on 16 vCPUs (AMD EPYC, Intel Xeon).", "melt and quench of the film with PET-MAD, 16 runs (116 atoms): 1,036 to 2,234 s each on 4 vCPUs (AMD EPYC, Intel Xeon).", "relaxation of the sheet on the film with PET-MAD and D3, 16 runs (152 atoms): 264 to 747 s each on 4 vCPUs (AMD EPYC, Intel Xeon).", "r²SCAN+rVV10 relaxation of the stack in our DFT code, 16 runs (152 atoms): 82 to 581 s each on 16 vCPUs (AMD EPYC, Intel Xeon)."]}